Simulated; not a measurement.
{"formula": "YCoIn4", "space_group": "Cmcm", "property": "Bader charges", "method": {"name": "r²SCAN, with Bader's analysis of the density", "program": "our DFT code", "known_error": "In our tests on over 100 crystals, our DFT code's and VASP's mean charges of an element differed by 0.01 e in the median, and by about 0.3 e at most, in perchlorates, where our DFT code's match a calculation with all the electrons."}, "notes": ["Sites are numbered by element in the order of the structure's list, and are given only where an element's atoms differ by 0.05 e or more.", "A Bader charge is not an oxidation state: in a salt it's usually smaller, and in an alloy it also counts how the atoms share the space.", "Our own script averages the atoms' charges, and gives any maximum of the density on a bond between two like atoms of a non-metal or metalloid to those atoms.", "Electrons between the atoms, as in an electride, count as an atom's unless the density has a maximum there.", "The remaining notes are on the crystal's structure and ground state.", "r²SCAN puts the magnetic metals Cr, Fe and Co too low in energy beside many of their compounds, so one that has been made can seem unstable, most of all where that element is among its competing phases."], "caution": "The crystal's structure or ground state is in some doubt; see the notes after the results.", "structure": {"cell": {"a": 4.367, "b": 16.472, "c": 7.284}, "sites": [["Y", "4c", 0, 0.3724, 0.25], ["Co", "4c", 0, 0.7277, 0.25], ["In", "4a", 0, 0, 0], ["In", "4c", 0, 0.5717, 0.25], ["In", "8f", 0, 0.1868, 0.0481]], "relaxed_in": "r²SCAN", "starting_structure": "a guess, made by putting other elements into a known structure and scaling its cell"}, "values": {"mean_charges_e": {"Y": 1.6, "Co": -0.65, "In": -0.24}, "charges_of_unlike_sites_e": {"In1": -0.36, "In2": -0.23, "In3": -0.18}, "mean_basin_volumes_Å3": {"Y": 17.8, "Co": 16.5, "In": 24.2}}, "ground_state": {"method": "r²SCAN", "program": "our DFT code", "energy_above_hull_meV_per_atom": 72, "magnetic_order": "antiferromagnetic"}, "notes_on_the_results": {"notes": ["The remaining notes are on the crystal's structure and ground state.", "Only some starts reach its moments, and DFT often gives such a metal moments that the real one lacks, so this one's may not be real."]}, "run_times": {"this_property": ["Our DFT code, r²SCAN single point with Bader charges (24 atoms, 200 k-points, spin-polarised): 2.8 min on 16 vCPUs (AMD EPYC)."]}}